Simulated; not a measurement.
{"formula": "Mn2Ir", "space_group": "Cmcm", "property": "magnetic moments under pressure", "method": {"name": "r²SCAN, from cells of slightly less and more volume with the shape and atoms relaxed, at 0 K", "program": "dft", "known_error": "In our tests of r²SCAN on three strongly magnetic metals, the net moment's fall with pressure was within 12% of the measured one in two of them, but three times too small in YFe₂, and in 29 crystals whose d ln m/d ln V was 1 or more, another meta-GGA found no magnetic order in half, and typically differed by a factor of two in the rest."}, "notes": ["r²SCAN can give V, Cr or Mn moments that are too large, or that the real metal lacks, and may then make it far too soft. In one test, on ten metals in which a third or more of the atoms were of those elements and had at least 1 μB, three bulk moduli were 24 to 43% below the measured ones, and the rest within 18%.", "The values leave out spin–orbit coupling.", "The remaining notes are on the crystal's structure and ground state.", "r²SCAN can give a metal moments that are too large, or that the real one lacks, and can choose the wrong order.", "r²SCAN's large moments on Mn made several metals' volumes over 5% too large in our tests."], "caution": "The crystal's structure or ground state is in some doubt; see the notes after the results.", "values": {"log_moment_slope_with_log_volume": 0.81, "hydrostatic_bulk_modulus_GPa": 157}, "structure": {"cell": {"a": 3.748, "b": 11.653, "c": 3.797}, "sites": [["Mn", "4c", 0, 0.0782, 0.25], ["Mn", "4c", 0, 0.7531, 0.25], ["Ir", "4c", 0, 0.4144, 0.25]], "relaxed_in": "r²SCAN", "starting_structure": "a calculated one from the Alexandria database"}, "ground_state": {"method": "r²SCAN", "program": "dft", "energy_above_hull_meV_per_atom": 12, "magnetic_order": "antiferromagnetic"}, "notes_on_the_results": {"notes": ["With 2% less and more volume (steps of 0.02 in ln V), and the shape and atoms relaxed, in the same magnetic order, the pressure changes by +3.28 and −3.00 GPa, which is a bulk modulus of 157 GPa. Each 1% of volume changes a by 0.33%, b by 0.31% and c by 0.36%.", "The integral of the spin density's size, which is 2.62 μB per atom, changes by −1.65% when squeezed and by +1.57% when stretched, so d ln m/d ln V is 0.81.", "The remaining notes are on the crystal's structure and ground state.", "The crystal lies 12 meV per atom above another structure of this formula, one from our own calculations in space group Cmmm."]}, "run_times": {"this_property": ["r²SCAN relaxation in a fixed cell, 6 runs (6 atoms, 972 k-points, spin-polarised): from 14 s (2 steps) to 36 s (4 steps) on 16 vCPUs (AMD EPYC), summing to 2.5 min."]}}